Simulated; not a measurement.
{"material": "amorphous Si₇₄Al₁₈B₈ oxynitride with 48% N", "family": "silicate glasses and oxynitrides", "design": {"base": "Si", "second": "B", "second_percent": 8, "third": "Al", "third_percent": 18, "fourth": null, "fourth_percent": 0, "nitrogen": 48}, "nominal_atomic_percent": {"Al": 7.18, "B": 3.19, "N": 28.86, "O": 31.27, "Si": 29.5}, "method": "The learned potential PET-MAD-S 1.6 cooled 6 melts of about 100 atoms (starting temperature 4000 to 4500 K) at 110 to 120 K/ps, with its pressure corrected to DFT's, to 45% of their starting temperature, and then to 300 K in a few ps. r²SCAN+rVV10 then relaxed each glass's atoms and volume at 0 K. Springs kept the hot anions from pairing. So fast a quench leaves more disorder than a real glass has, and the composition may really crystallise or unmix. VASP then calculated the cells in r²SCAN+rVV10 at one k-point, without spin. A cell counts as relaxed if no force is over 0.15 eV/Å. A learned potential proposes how the ions follow a strain or a field, and directions in which it slides are pinned. That can leave one cell's modulus a fifth too high. The moduli are Voigt's averages, an upper bound. Neighbours are counted within 1.32 times the cation's usual distance to its three nearest anions, and their means are over the cations. The mean bond length averages each kind of bond's median. The formation energy is from the elements' crystals and molecules, whose runs had their own cutoff and k-meshes, with no correction. The electrons' responses are plain r²SCAN's. The spectrum is of independent electrons on a finer mesh, with the empty bands raised by HSE06's shift. Tauc's line is fitted where α is 30,000 to 200,000 per cm, and no gap is given where it ends well below the cells' lowest transitions. The index is at 633 nm, from ε∞ in a finite field, with that spectrum's dispersion.", "check_against_measurements": {"summary": "Against measurements on dense films and bulk glasses of oxides and oxynitrides, this method's mean error, and its root-mean-square error in a change, were: density 1% low and 5% (45 cases); Young's modulus 18% low and 21% (29 cases); index 1% high and 3% (34 cases); dielectric constant κ 3% low and 37% (76 cases); Tauc gap 13% low and 23% (31 cases, and 1 with no value). Over amorphous materials of all sorts, they were 1% high and 2% for 50 bond lengths, and 1% high and 13% for 53 coordination numbers. No formation energy or thermal conductivity was compared.", "properties": {"density": {"bar": "met", "least_change_taken_as_resolved": "12%"}, "Young's modulus": {"bar": "missed, with an error in a change of 21% (23% among films), against a bar of 11% and 64% for predicting no change", "least_change_taken_as_resolved": "26%"}, "refractive index": {"bar": "missed, with an error in a change of 4.1% among films, against a bar of 3.5% and 19% for predicting no change", "least_change_taken_as_resolved": "7%"}, "dielectric constant κ": {"bar": "missed, with an error in a change of 37% (45% among films), against a bar of 15% and 90% for predicting no change", "least_change_taken_as_resolved": "45%"}, "Tauc gap": {"bar": "missed, with an error in a change of 23%, against a bar of 9% and 39% for predicting no change", "least_change_taken_as_resolved": "26%"}, "mean bond length": {"bar": "missed, with an error in a change of 2.7% among films, against a bar of 2% and 22% for predicting no change", "least_change_taken_as_resolved": "4%"}, "mean coordination number": {"bar": "missed, with an error in a change of 13% (15% among films), against a bar of 10% and 69% for predicting no change", "least_change_taken_as_resolved": "17%"}}}, "caution": "Some of these results are doubtful; see the notes after them.", "density_g_per_cm3": {"mean": 2.777, "standard_error": 0.03, "cells": 6}, "youngs_modulus_gpa": {"mean": 161.744, "standard_error": 4.355, "cells": 6}, "refractive_index": {"mean": 1.764, "standard_error": 0.007, "cells": 4}, "static_dielectric_constant": {"mean": 6.636, "standard_error": 0.155, "cells": 4}, "tauc_gap_ev": {"mean": 5.326, "standard_error": 0.079, "cells": 4}, "mean_coordination": {"mean": 3.975, "standard_error": 0.009, "cells": 6}, "mean_bond_length_angstrom": {"mean": 1.708, "standard_error": 0.002, "cells": 6}, "formation_energy_ev_per_atom": {"mean": -1.979, "standard_error": 0.006, "cells": 6}, "reuss_lower_bound_on_youngs_modulus_gpa": 153.275, "neighbours": {"Al": {"N": {"number": 2.186, "median_distance_angstrom": 1.88}, "O": {"number": 2.116, "median_distance_angstrom": 1.847}}, "B": {"N": {"number": 1.947, "median_distance_angstrom": 1.462}, "O": {"number": 1.053, "median_distance_angstrom": 1.385}}, "N": {"Al": {"number": 0.547, "median_distance_angstrom": 1.88}, "B": {"number": 0.215, "median_distance_angstrom": 1.462}, "Si": {"number": 2.331, "median_distance_angstrom": 1.73}}, "O": {"Al": {"number": 0.487, "median_distance_angstrom": 1.847}, "B": {"number": 0.107, "median_distance_angstrom": 1.385}, "Si": {"number": 1.62, "median_distance_angstrom": 1.635}}, "Si": {"N": {"number": 2.278, "median_distance_angstrom": 1.73}, "O": {"number": 1.722, "median_distance_angstrom": 1.635}}}, "spectrum": {"note": "Near and below the gap it includes the defect states that so fast a quench leaves.", "photon_energy_ev": [4.3, 4.8, 5.3, 5.8, 6.3, 6.8, 7.3, 7.8, 8.3], "epsilon_2": [0.005, 0.015, 0.047, 0.13, 0.267, 0.512, 0.893, 1.297, 1.853]}, "notes_on_the_results": {"known_limit": "Over the 6 cells of amorphous Si₇₄Al₁₈B₈ oxynitride with 48% N, 2 of the 19 B atoms have only two neighbours. The learned potential's fast quench often leaves such atoms, so boron's coordination here, and the properties that depend on it, needn't be a real glass's.", "remarks": ["HSE06's highest filled and lowest empty levels at Γ, which may be a defect's, lie 4.11, 4.86, 4.15, 5.08 eV apart in the cells. It puts the six levels on each side of the gap 0.95 eV further apart, on average, than r²SCAN does.", "Tauc's line is fitted to the cells' mean r²SCAN spectrum of independent electrons, raised by that much, where α is 30,000 to 200,000 cm⁻¹. α first reaches 10,000 cm⁻¹ at 5.40 eV and 100,000 cm⁻¹ at 6.95 eV.", "The cells' own indices are 1.768, 1.780, 1.761, 1.745, and those cells' mean density is 2.739 g/cm³."]}, "run_times": ["melt and quench on the learned potential PET-MAD-S 1.6 (with VASP's single points, to correct its pressure), 6 runs (98 to 103 atoms): 6,176 to 7,464 s each on 4 vCPUs (AMD EPYC).", "r²SCAN+rVV10 relaxation in VASP, 6 runs (98 to 103 atoms): 278 to 331 s each on 16 vCPUs (AMD EPYC).", "r²SCAN response to a field in VASP, 4 runs (98 to 103 atoms): 419 to 1,195 s each on 16 vCPUs (AMD EPYC, Intel Xeon).", "r²SCAN+rVV10 force constants in VASP, 4 runs (98 to 103 atoms): 364 to 573 s each on 16 vCPUs (AMD EPYC, Intel Xeon).", "r²SCAN+rVV10 elastic constants in VASP, 6 runs (98 to 103 atoms): 462 to 901 s each on 16 vCPUs (AMD EPYC, Intel Xeon).", "HSE06 levels in VASP, 4 runs (98 to 103 atoms): 67 to 135 s each on 16 vCPUs (AMD EPYC, Intel Xeon).", "r²SCAN optical spectrum in VASP, 4 runs (98 to 103 atoms): 284 to 501 s each on 16 vCPUs (AMD EPYC, Intel Xeon)."]}